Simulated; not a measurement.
{"step": "CoCp(CO)* → Co(Cp)* + CO*", "abbreviations": {"Cp": "cyclopentadienyl, C5H5"}, "face": "CoAl(110)", "about": "Part of a network of reactions for the thermal atomic layer deposition of CoAl on itself. The slab was cut from the crystal at rev-vdW-DF2's lattice (a = 2.839 Å), and is 6.2 Å thick, with its lowest 50% of atoms held and Al and Co outermost. It's the face that NiAl and RhAl have lowest in rev-vdW-DF2, and its surface energy is 5% above that of CoAl's own lowest, (210), at the middle of the film's range of chemical potentials. In rev-vdW-DF2's tests of this slab with Cl, CO and an adatom, a finer k-mesh than the energies' moved an energy of adsorption by up to 0.02 eV (0.8%), a wider cell (where the site was the same) by 0.006 eV (0.3%), and more held layers by 0.04 eV (1.9%), where the percentages are of those energies' mean size. The clean slab has no moment in rev-vdW-DF2, but r²SCAN+rVV10 has a magnetic state that is 41 meV an atom lower, which isn't used.", "method": "Plane-wave PAW DFT in our DFT code. rev-vdW-DF2 made the structures and vibrations, from starts that learned potentials proposed, and r²SCAN+rVV10, optB88-vdW and RPBE are single points on those structures. optB88-vdW is close kin to rev-vdW-DF2, so their agreement shows little, and RPBE has no dispersion, so it binds large fragments too weakly. A star marks what is adsorbed. Each fragment is alone in its cell on a clean face, where a film that grows is crowded and rough. Energies are electronic, with no zero-point energy unless they say so. The slab is Al32Co32, with its lowest 32 atoms held, in a cell of 0.91 nm² by 25 Å, with a dipole correction. Its k-mesh is 2×2 shifted for structures and 3×3 shifted for energies, which are extrapolated from a Gaussian smearing of 0.2 eV. Each energy had a search for lower electronic states. rev-vdW-DF2's also tested for a magnet, and the other methods have spin only where it found one. Wavenumbers are with the slab held still, so by the reduced mass the stretch of a bond to one of its atoms is too low, by up to about half where that atom is much the lighter. Reactants and products are each at their lowest found, and apart, from runs that aren't among those timed here. Atoms count as bonded within 1.22 times the sum of their covalent radii plus 0.1 Å, and hollows of different stacking aren't told apart.", "search": "The learned potential PET-MAD began 18 scans and 40 guesses with the bonds half made, and refined the lowest, which it also tried at 24 other places. Another learned potential climbed from 32 copies of the lowest tops. DFT tried 2 of the lowest paths, and a lower one may exist. Moves between sites and conformers are taken to be faster than the step. One calculator jumped between all these structures, which is the likely cause of any warning on its trajectory's energy.", "known_errors": ["Against 15 barriers of small molecules on Ru, Rh, Ir and NiAl, derived from measurements (three are those of functionals that match molecular beams, one of them RPBE), the mean absolute error was 0.41 eV (46% of the mean size) in rev-vdW-DF2, 0.50 (55%) in r²SCAN+rVV10, 0.35 (39%) in optB88-vdW and 0.16 (18%) in RPBE. On average rev-vdW-DF2 put the 7 from the gas 0.56 eV (77%) too low, the 5 splittings on the surface 0.29 eV (31%) too low and the 3 recombinations 0.28 eV (22%) too high. In rev-vdW-DF2, 29 differences between them of over 0.2 eV (0.87 on average) were 58% off, and 86% had the right sign. So rev-vdW-DF2 missed our pass mark (0.2 eV and 25%, with differences under 50% off and 85% right in sign). RPBE met it. Trends between faces are barely tested. No measured case had a halogen, a precursor or a large ligand, or was on Mo or a silicide.", "In all 26 whole reactions that were checked against tabulated enthalpies (of metal halides, carbonyls and RuO₄), all four methods put the way from the gaseous precursor to the film too far uphill, by a mean 1.6 to 1.9 eV a molecule (47% to 57% of the mean size). Their spread doesn't show this error, and how it's shared among the steps is unknown.", "A random 162 steps were searched again on PET-MAD alone, about three times as hard and from another seed. In rev-vdW-DF2 its top was over 0.1 eV lower (about 14% of a typical barrier) in 24, and that much higher in 11. Only 10 of the lower ones were converged saddles that lead to the products, and those were at most 0.5 eV lower.", "As a test of the program alone, VASP made r²SCAN+rVV10 single points on the same structures for 1099 steps of smaller fragments without spin. Its barriers differed from our DFT code's by a mean 0.004 eV (0.6% of their mean size), and by at most 0.03."], "outcome": "The top is a saddle that was converged on DFT's forces, with a negative curvature along its mode. DFT relaxations from its two sides gave the structures before and after it. Those could stop at 0.05 eV/Å, so either may be a shelf and no true minimum.", "top_above_the_reactants_eV": {"rev-vdW-DF2": 0.22, "r²SCAN+rVV10": 0.28, "optB88-vdW": 0.17, "RPBE": -0.06, "range": "0.34 eV, 186% of their mean size (0.11 eV without RPBE)"}, "reaction_energy_eV": {"rev-vdW-DF2": -0.31, "r²SCAN+rVV10": -0.21, "optB88-vdW": -0.36, "RPBE": -0.76, "range": "0.55 eV, 134% of their mean size (0.15 eV without RPBE)", "signs": "agree"}, "rates": {"about": "By transition-state theory, at kT/h over the highest in free energy of the top and the two sides, with no tunnelling, diffusion or count of equivalent paths. Where two fragments meet, a constant is per site, and is to be multiplied by both coverages. The adsorbate's atoms vibrate harmonically on a rigid slab, with imaginary modes and those under 50 cm⁻¹ raised to that, which understates the entropy of what is loosely bound.", "°C": [200, 300, 400], "forward": {"rev-vdW-DF2_zero_point_change_to_the_top_eV": -0.01, "rev-vdW-DF2_prefactor_over_the_top_at_300_°C_per_s": "1.8e+13", "log10_rate_constant_per_s": {"rev-vdW-DF2": [11.0, 11.5, 11.8], "r²SCAN+rVV10": [10.3, 10.9, 11.3], "optB88-vdW": [11.5, 11.8, 12.1], "RPBE": [13.0, 13.1, 13.1], "range": [2.7, 2.2, 1.8], "range_without_RPBE": [1.2, 0.9, 0.8]}}, "backward": {"rev-vdW-DF2_zero_point_change_to_the_top_eV": 0.0, "rev-vdW-DF2_prefactor_over_the_top_at_300_°C_per_s": "9.2e+11", "log10_rate_constant_per_s": {"rev-vdW-DF2": [6.4, 7.4, 8.1], "r²SCAN+rVV10": [6.7, 7.6, 8.3], "optB88-vdW": [6.3, 7.3, 8.0], "RPBE": [3.6, 5.0, 6.1], "range": [3.1, 2.6, 2.2], "range_without_RPBE": [0.4, 0.3, 0.3]}}}, "in_rev-vdW-DF2": {"apart": {"CoCp(CO)*": "Co to 2 Al and 1 Co; C to 1 Al and 2 Co; O to 1 Co", "Co(Cp)*": "Co to 2 Al and 2 Co", "CO*": "C to 1 Co"}, "along_the_path": {"before": {"eV_against_the_top_on_the_structures_mesh": -0.16, "parting_Co1–C12_Å": 1.91, "bonded": "Co to 2 Al and 2 Co; C to 1 Co"}, "top": {"eV_against_the_top_on_the_structures_mesh": 0.0, "parting_Co1–C12_Å": 2.48, "bonded": "Co to 2 Al and 2 Co; C to 1 Co"}, "after": {"eV_against_the_top_on_the_structures_mesh": -0.19, "parting_Co1–C12_Å": 3.42, "bonded": "Co to 2 Al and 2 Co; C to 2 Al and 2 Co"}}, "at_the_top": {"bonds_to_the_slab_Å": {"Co1–Co(s)": [2.27, 2.51], "Co1–Al(s)": [2.65, 2.65], "C12–Co(s)": [1.74]}, "own_bonds_Å": {"Co1–C2": 2.11, "Co1–C4": 2.08, "C2–C4": 1.42, "Co1–C6": 2.06, "C4–C6": 1.44, "Co1–C8": 2.08, "C6–C8": 1.44, "Co1–C10": 2.11, "C2–C10": 1.43, "C8–C10": 1.42, "C12–O13": 1.18}, "bader_charge_e": -0.57, "bader_charges_e": {"Co1": 0.09, "C2": -0.09, "C4": -0.1, "C6": -0.11, "C8": -0.1, "C10": -0.09, "C12": 0.64, "O13": -1.14}, "work_function_eV": {"clean": 5.0, "with_it": 4.49}, "d_band_centre_of_the_bonded_atoms_when_clean_eV": -0.72, "moment_of_the_cell_μB": 1.21, "largest_move_of_a_slab_atom_Å": 0.21, "wavenumbers_cm-1": "126i 41 58 61 89 131 138 177 300 337 338 355 430 465 553 559 797 805 807 822 824 885 897 990 999 1040 1043 1108 1246 1331 1334 1402 1411 1830 3124 3126 3142 3145 3156", "structure_Å": "Co1 0.00 0.00 1.77; C2 0.33 -0.78 3.70; H3 0.36 -1.83 3.95; C4 1.43 0.02 3.27; H5 2.46 -0.32 3.16; C6 0.95 1.34 3.01; H7 1.55 2.19 2.69; C8 -0.46 1.35 3.27; H9 -1.13 2.21 3.16; C10 -0.84 0.05 3.70; H11 -1.85 -0.28 3.95; C12 -1.43 -2.02 1.58; O13 -1.79 -2.54 2.58; Al(s) -1.80 0.97 0.09; Al(s) 1.51 -1.38 0.09; Co(s) 0.67 0.95 -0.19; Co(s) -1.02 -1.45 -0.01"}}, "notes": ["In RPBE the top lies below the reactants or the products, so the barrier is only the rise to the higher of those."], "doubts": ["Some of these results are doubtful; see the notes after them."], "notes_on_the_results": {"doubts": ["Co(Cp)* has a moment, but r²SCAN+rVV10 would make the whole slab a magnet. So that method ran without spin, and its energy includes rev-vdW-DF2's change with spin, of -0.06 eV.", "Co(Cp)* has a moment in RPBE that differs from rev-vdW-DF2's by over 2 μB, so that energy may include the slab's own magnetism.", "The top has a moment, but r²SCAN+rVV10 would make the whole slab a magnet. So that method ran without spin, and its energy includes rev-vdW-DF2's change with spin, of -0.01 eV."]}, "run_times": ["a search for a fragment's poses with the learned potential PET-MAD (77 atoms): 588 s on 16 vCPUs (AMD EPYC).", "a search for a step's saddles with the learned potential PET-MAD (77 atoms): 801 s on 16 vCPUs (AMD EPYC).", "rev-vdW-DF2 search for a saddle and its ends in our DFT code, with the learned potential PET-MAD choosing the steps, 2 runs (77 atoms): 769 to 1,115 s each on 16 vCPUs (AMD EPYC).", "rev-vdW-DF2 relaxation of a slab in our DFT code (64 atoms): 17 s on 16 vCPUs (AMD EPYC).", "rev-vdW-DF2 single point on a slab in our DFT code, with a search for lower electronic states, 4 runs (64 to 77 atoms): 11 to 389 s each on 16 vCPUs (AMD EPYC).", "r²SCAN+rVV10 single point on a slab in our DFT code, with a search for lower electronic states, 2 runs (64 to 77 atoms): 66 to 190 s each on 16 vCPUs (AMD EPYC).", "optB88-vdW single point on a slab in our DFT code, with a search for lower electronic states, 2 runs (64 to 77 atoms): 23 to 737 s each on 16 vCPUs (AMD EPYC).", "RPBE single point on a slab in our DFT code, with a search for lower electronic states, 2 runs (64 to 77 atoms): 18 to 874 s each on 16 vCPUs (AMD EPYC).", "searches for saddles and their ends with a learned potential, and not DFT (77 atoms): 21 s on one shared H100.", "rev-vdW-DF2 force constants of an adsorbate by finite differences in our DFT code, 3 runs (77 atoms): 603 to 713 s each on 16 vCPUs (AMD EPYC)."]}